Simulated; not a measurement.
{"formula": "EuAuIn", "space_group": "Pnma", "property": "magnetic ordering temperature, exchange couplings and magnons", "method": {"name": "r²SCAN+U (U = 5.4 eV on Eu) linear response, with a classical Monte Carlo", "program": "The DFT code and UppASD 6.0.2"}, "notes": ["The spins are turned slightly, with all the electrons free to relax, and the energy is mapped on E = −Σ J e·e over pairs of unit vectors, so a positive J favours parallel spins.", "The model leaves out anisotropy, which can hold a collinear order against a small gain.", "The Curie–Weiss temperature is much rougher than an ordering temperature, and can have the wrong sign where couplings compete.", "A coupling's neighbours are the number of such pairs that an atom of its first site has, on average.", "The values leave out spin–orbit coupling.", "The remaining notes are on the crystal's structure and ground state.", "r²SCAN puts Eu's filled 4f levels too high, which narrows the gap of a compound of divalent Eu or closes it, and its volume can be 5% too small.", "r²SCAN can choose the wrong magnetic order in a metal."], "caution": "Some of these results are doubtful; see the notes after them.", "structure": {"cell": {"a": 7.581, "b": 4.747, "c": 8.362}, "sites": [["Eu", "4c", 0.0221, 0.25, 0.1888], ["Au", "4c", 0.2796, 0.25, 0.8904], ["In", "4c", 0.1636, 0.25, 0.5693]], "relaxed_in": "r²SCAN", "starting_structure": "a measured one from the Crystallography Open Database"}, "values": {"neel_temperature_K": null, "mean_field_temperature_K": null, "curie_weiss_temperature_K": 23, "model_keeps_the_order": false, "magnon_bandwidth_meV": null, "mean_spins_with_what_they_induce_μB": {"Eu": 7.23}, "chief_couplings": [{"pair": "Eu–Eu", "distance_Å": 3.93, "neighbours": 2, "spins": "opposed", "J_meV": -0.22}, {"pair": "Eu–Eu", "distance_Å": 3.96, "neighbours": 2, "spins": "half opposed", "J_meV": 0.76}, {"pair": "Eu–Eu", "distance_Å": 4.75, "neighbours": 2, "spins": "opposed", "J_meV": -1.65}, {"pair": "Eu–Eu", "distance_Å": 5.92, "neighbours": 4, "spins": "half opposed", "J_meV": 0.68}, {"pair": "Eu–Eu", "distance_Å": 6.16, "neighbours": 4, "spins": "parallel", "J_meV": 0.97}, {"pair": "Eu–Eu", "distance_Å": 8.26, "neighbours": 2, "spins": "opposed", "J_meV": -0.63}, {"pair": "Eu–Eu", "distance_Å": 8.26, "neighbours": 2, "spins": "half opposed", "J_meV": 0.44}, {"pair": "Eu–Eu", "distance_Å": 10.12, "neighbours": 2, "spins": "opposed", "J_meV": -0.44}]}, "measured": ["The measured magnetic order is antiferromagnetic, at 5 K, by magnetisation measurements (Pöttgen, Journal of Materials Chemistry, 1996).", "The measured Néel temperature is 21 K, by magnetic susceptibility (Pöttgen, Journal of Materials Chemistry, 1996).", "A real order can be non-collinear, or repeat over a longer distance than any of the few arrangements that are calculated."], "ground_state": {"method": "r²SCAN", "program": "dft", "energy_above_hull_meV_per_atom": 0, "magnetic_order": "antiferromagnetic", "kind_of_order_is_decided_in_this_method": false}, "notes_on_the_results": {"notes": ["Europium's couplings are weak, so they can be sensitive to the PAW data, to the U, and to the orbitals on which that acts, which here are orthogonalised pseudo-atomic ones.", "In this calculation it is a metal.", "All of one atom's couplings add up to: Eu +12.1 meV. In such a sum each counts as positive where it favours this order. The model fades them out between 12 and 24 Å, and each sum is of the faded ones, though the chief couplings are given whole. Couplings that aren't listed change these sums markedly. Pairs that the crystal's symmetry relates have different couplings in this order, which no Heisenberg model on a rigid lattice would give. The couplings are therefore averaged, and then add up to: Eu +12.4 meV. In the model, parallel spins lie 3.2 meV per spin above this order, with the structure held.", "Cooled in UppASD, the model ends in a spiral or canted state, 0.13 meV per spin below this order. That gain is 2.0% of the cooled state's energy. In that state the Eu–Eu pairs at 5.92 Å that are parallel in this order have a mean cosine of −0.09, and the Eu–Eu pairs at 5.92 Å that are opposed in this order have a mean cosine of −0.09. That is for the averaged couplings. With those that were calculated, a small turn lowers this order's energy.", "In a classical Monte Carlo (UppASD) the cooled state orders at 40 K, against 48 K in mean field. Since that state isn't the collinear order that was calculated, neither of its temperatures is given as a value. Couplings from small turns may not hold so far from the calculated order, so they suggest only that turning some spins would lower it.", "The response is on a k-mesh of 144 points, with a smearing of 0.1 eV.", "A metal's distant couplings converge slowly. In our test on 142 metals of up to 16 atoms, by the force theorem, a k-mesh 1.5 times as fine, with the couplings faded out by 36 Å, changed the mean-field temperature by a median 1%. It changed those stiffnesses and magnon speeds that we would give as values by a median 3%, and one in ten by over 14%, and it reversed the order's stability against small turns in 9 of the metals.", "The remaining notes are on the crystal's structure and ground state.", "The magnetic order is undecided, since the lowest states are too close to rank with confidence.", "In its magnetic order, a distortion strains the crystal by up to 0.2%, which is averaged out in the structure that is given.", "Spin–orbit coupling takes the ground state's density of states at the Fermi level from 0.60 to 0.88 per eV per atom. So large a change may come from a sharp peak, and is then unreliable."]}, "run_times": {"this_property": ["r²SCAN+U single point (24 atoms, 36 k-points, spin-polarised, light settings): 25 s on 16 vCPUs (AMD EPYC).", "r²SCAN+U single point with exchange couplings (24 atoms, 144 k-points, spin-polarised): 20 min on 60 vCPUs (Intel Xeon).", "UppASD, classical Heisenberg Monte Carlo temperature scan with the model's ground state (8 spins and 3,040 couplings per cell, supercells of some thousands of spins): 19 min on 2 vCPUs (AMD EPYC).", "Together these used 21 vCPU-hours."]}}